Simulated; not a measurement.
{"formula": "Gd3Si2O6Cl5", "space_group": "C2/m", "property": "band gap", "method": {"name": "HSE06, without phonons or spin–orbit coupling", "program": "dft", "known_error": "In our tests on 19 crystals other than halides to which it gave over 6 eV, HSE06 missed the measured gap, mostly an edge of absorption, by 0.65 eV on average, and was usually too narrow."}, "notes": ["HSE06 with spin–orbit coupling isn't set up here for magnets.", "Coordinates of k are in the reciprocal axes of the conventional cell.", "The remaining notes are on the crystal's structure and ground state.", "r²SCAN can choose the wrong magnetic order, or give one to a crystal that really has none."], "caution": "The crystal's structure or ground state is in some doubt; see the notes after the results.", "structure": {"cell": {"a": 10.616, "b": 10.496, "c": 11.79, "beta": 103.16}, "sites": [["Gd", "4e", 0.25, 0.25, 0], ["Gd", "8j", 0.1667, 0.2484, 0.669], ["Si", "8j", 0.0361, 0.1447, 0.1429], ["O", "4g", 0, 0.1434, 0], ["O", "4i", 0.0473, 0, 0.1905], ["O", "8j", 0.0865, 0.2173, 0.8281], ["O", "8j", 0.1738, 0.2163, 0.1719], ["Cl", "4i", 0.2268, 0, 0.6678], ["Cl", "4i", 0.3142, 0, 0.0034], ["Cl", "4i", 0.3799, 0, 0.3576], ["Cl", "8j", 0.1058, 0.2159, 0.4202]], "relaxed_in": "r²SCAN", "starting_structure": "a calculated one from the Materials Project"}, "values": {"band_gap_eV": 6.19, "gap_type": "indirect", "valence_top_at": "Γ", "conduction_bottom_at": "zone-boundary point k = (1, 0, −0.5)", "least_direct_gap_eV": 6.28, "least_direct_gap_at": "zone-boundary point k = (0, 1, 0)", "band_gap_with_spin_orbit_eV": null}, "ground_state": {"method": "r²SCAN", "program": "dft", "energy_above_hull_meV_per_atom": 2, "band_gap_eV": 4.16, "magnetic_order": "antiferromagnetic", "kind_of_order_is_decided_in_this_method": false}, "notes_on_the_results": {"notes": ["The remaining notes are on the crystal's structure and ground state.", "The magnetic order is undecided, since the lowest states are too close to rank with confidence."]}, "run_times": {"this_property": ["HSE06 single point with band energies (32 atoms, 12 k-points, bands at 3 k-points, spin-polarised): 79 s on 16 vCPUs (AMD EPYC)."]}}